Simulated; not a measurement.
{"material": "amorphous La₀.₉Ca₀.₁O₁.₄₅ on Si", "family": "amorphous insulators on silicon, germanium and other cubic channels", "design": {"channel": "Si", "host": "La", "guest": "Ca", "share": 0.1, "nitrogen": 0}, "what": "one cell of amorphous La₀.₉Ca₀.₁O₁.₄₅", "formula": "Ca4La34O55", "method": "Quenched from the melt with the learned potential PET-MAD, which also gave the vibrations, and relaxed with its cell in r²SCAN (our DFT code). The gap with vibrations is from one snapshot, so its difference from the gap at rest is noisy. A gap is at Γ. It passes over one filled level for every 20 anions, and up to as many empty ones that are spread over fewer than ten atoms. The optical permittivity is from r²SCAN in VASP.", "check_against_measurements": {"summary": "This method failed its check, against internal photoemission from one group on 12 channels and photoemission from seven groups on silicon. Between channels, a change in the insulator's conduction edge over the channel's valence edge was 0.68 eV off (root mean square), where 0.5 was allowed and predicting no change gives 0.70. A change of insulator was 0.69 eV off for electrons, against 0.64, and 0.87 for holes, against 0.92. Without silica, both were about twice as far off as predicting no change. Against internal photoemission, the conduction edges of insulators other than silica lay 0.5 eV too low on silicon, on average, and 0.5 eV too high on germanium. Barriers for holes were 0.7 eV too high on average, and Al₂O₃'s and HfO₂'s on silicon 0.9 to 2.3 eV too high. Nine of the alloy channels weren't compared, SiGe among them. The channel's gap, which the barrier for electrons subtracts, is unchecked, as are the density, the permittivity and the bonds.", "properties": {}}, "caveats": ["By our own rule, a cell is partly crystallised if its cations' strongest Bragg peak is over half a perfect crystal's. Glassy ones have 0.15 to 0.4 of it, and some lie between.", "The hybrid's gaps of these glasses can miss those of real films by about 2 eV either way. Silica's is 9.9 eV against a measured 8.9 (Afanas'ev and Stesmans, 2000)."], "quench_ps": 13.8, "partly_crystallised": false, "density_g_cm3": 5.225, "optical_permittivity_zz": 3.774, "gap_ev": {"r2scan": 3.162, "hse06": 4.148, "dielectric_dependent_pbe0": 5.004, "dielectric_dependent_pbe0_with_vibrations": 4.884}, "cations": {"Ca": {"anions_around": 5.5, "median_bond_angstrom": 2.351}, "La": {"anions_around": 5.588, "median_bond_angstrom": 2.426}}, "largest_force_left_ev_angstrom": 0.414, "structure_from_learned_potential": {"lattice_angstrom": [[12.13, 0.0, 0.0], [0.0, 12.13, 0.0], [0.0, 0.0, 12.13]], "sites_fractional": [["O", 0.0072, 0.3043, 0.8371], ["O", 0.3804, 0.1857, 0.5025], ["La", 0.8629, 0.0736, 0.0461], ["La", 0.114, 0.6903, 0.7779], ["La", 0.3413, 0.8733, 0.0434], ["La", 0.5802, 0.894, 0.2269], ["La", 0.2166, 0.2505, 0.4341], ["O", 0.2058, 0.0302, 0.0352], ["La", 0.8271, 0.5834, 0.9766], ["O", 0.2441, 0.734, 0.6527], ["O", 0.204, 0.4317, 0.5138], ["La", 0.5889, 0.0721, 0.9149], ["La", 0.67, 0.1834, 0.2403], ["La", 0.5544, 0.449, 0.3201], ["O", 0.0058, 0.8342, 0.6855], ["O", 0.1815, 0.0235, 0.3977], ["O", 0.0225, 0.3356, 0.3677], ["La", 0.1102, 0.3532, 0.684], ["O", 0.4557, 0.5378, 0.191], ["La", 0.1249, 0.9708, 0.5694], ["Ca", 0.8051, 0.6377, 0.2707], ["O", 0.495, 0.0006, 0.0615], ["O", 0.2971, 0.2671, 0.0111], ["La", 0.8252, 0.3062, 0.7684], ["O", 0.2481, 0.5053, 0.003], ["O", 0.6736, 0.5729, 0.3796], ["O", 0.4341, 0.4592, 0.6969], ["La", 0.3202, 0.4012, 0.1479], ["O", 0.7375, 0.9985, 0.1754], ["O", 0.2082, 0.5238, 0.2419], ["O", 0.2556, 0.2319, 0.252], ["O", 0.8435, 0.1438, 0.658], ["O", 0.5068, 0.72, 0.6642], ["O", 0.71, 0.6252, 0.1121], ["La", 0.8815, 0.9848, 0.747], ["La", 0.1129, 0.5988, 0.0866], ["La", 0.3525, 0.6788, 0.2917], ["Ca", 0.6042, 0.3426, 0.9912], ["O", 0.5283, 0.0689, 0.2963], ["O", 0.9952, 0.0313, 0.9055], ["O", 0.7409, 0.3528, 0.3239], ["La", 0.3288, 0.5697, 0.5915], ["O", 0.7541, 0.9739, 0.8865], ["La", 0.0933, 0.5358, 0.3934], ["La", 0.7902, 0.4735, 0.5071], ["O", 0.5051, 0.9961, 0.7619], ["O", 0.7393, 0.8068, 0.3524], ["O", 0.8579, 0.1447, 0.3205], ["O", 0.7614, 0.8715, 0.6433], ["O", 0.5183, 0.2984, 0.1729], ["O", 0.1926, 0.7021, 0.3965], ["La", 0.4053, 0.1558, 0.6892], ["La", 0.0723, 0.8805, 0.0005], ["O", 0.2504, 0.24, 0.7683], ["O", 0.9918, 0.8868, 0.4447], ["O", 0.4735, 0.8306, 0.3842], ["O", 0.0856, 0.1671, 0.5629], ["O", 0.6857, 0.6646, 0.876], ["O", 0.4746, 0.7943, 0.9083], ["La", 0.9202, 0.3331, 0.2156], ["O", 0.0016, 0.9457, 0.1783], ["Ca", 0.1344, 0.8536, 0.3053], ["O", 0.3072, 0.9888, 0.6186], ["O", 0.2168, 0.8175, 0.8815], ["La", 0.3882, 0.1368, 0.1419], ["La", 0.8836, 0.7592, 0.5508], ["O", 0.9176, 0.6067, 0.4286], ["La", 0.637, 0.8179, 0.7815], ["O", 0.4562, 0.7684, 0.152], ["O", 0.4493, 0.581, 0.4325], ["O", 0.0086, 0.1985, 0.103], ["La", 0.5944, 0.7163, 0.4858], ["O", 0.5028, 0.4842, 0.9274], ["La", 0.3421, 0.4046, 0.8591], ["O", 0.6987, 0.3882, 0.65], ["La", 0.8645, 0.9514, 0.3161], ["O", 0.5166, 0.2346, 0.8582], ["O", 0.3171, 0.9741, 0.2289], ["O", 0.0009, 0.6952, 0.9511], ["O", 0.7249, 0.2025, 0.0457], ["La", 0.608, 0.5206, 0.7499], ["La", 0.3804, 0.003, 0.4121], ["La", 0.9162, 0.2123, 0.4945], ["La", 0.3676, 0.8452, 0.7425], ["O", 0.7448, 0.4322, 0.8934], ["Ca", 0.135, 0.0861, 0.2077], ["O", 0.9415, 0.521, 0.1601], ["O", 0.7354, 0.6275, 0.6066], ["O", 0.9301, 0.3721, 0.6095], ["O", 0.1863, 0.7702, 0.1374], ["La", 0.1332, 0.1868, 0.9376], ["O", 0.1948, 0.5142, 0.747], ["La", 0.537, 0.6436, 0.026]]}, "structure_after_r2scan": {"lattice_angstrom": [[12.326, -0.541, 0.085], [-0.541, 12.101, 0.018], [0.085, 0.018, 12.304]], "sites_fractional": [["O", 0.012, 0.2868, 0.8422], ["O", 0.3833, 0.2753, 0.4644], ["La", 0.8617, 0.0918, 0.0407], ["La", 0.12, 0.7072, 0.7669], ["La", 0.3497, 0.8717, 0.9993], ["La", 0.5694, 0.9152, 0.196], ["La", 0.1966, 0.2822, 0.4013], ["O", 0.2255, 0.0283, 0.0278], ["La", 0.8318, 0.5922, 0.9941], ["O", 0.243, 0.7398, 0.6293], ["O", 0.1887, 0.4555, 0.5106], ["La", 0.5747, 0.0662, 0.871], ["La", 0.6864, 0.1944, 0.2866], ["La", 0.5003, 0.4263, 0.3572], ["O", 0.0031, 0.8325, 0.6837], ["O", 0.1622, 0.0652, 0.3693], ["O", 0.0037, 0.3285, 0.3683], ["La", 0.0978, 0.3588, 0.6784], ["O", 0.4325, 0.533, 0.2175], ["La", 0.1046, 0.0055, 0.5432], ["Ca", 0.7938, 0.5949, 0.294], ["O", 0.4884, 0.0061, 0.0439], ["O", 0.2894, 0.282, 0.9989], ["La", 0.8279, 0.2854, 0.8029], ["O", 0.2552, 0.5318, 0.0212], ["O", 0.6556, 0.5287, 0.4064], ["O", 0.4278, 0.4392, 0.7109], ["La", 0.3034, 0.4007, 0.1453], ["O", 0.7526, 0.9694, 0.1474], ["O", 0.1459, 0.4384, 0.2275], ["O", 0.2945, 0.2146, 0.2388], ["O", 0.9316, 0.0603, 0.6092], ["O", 0.4809, 0.7431, 0.6334], ["O", 0.7039, 0.5623, 0.1322], ["La", 0.8821, 0.9654, 0.7539], ["La", 0.1193, 0.6127, 0.1092], ["La", 0.3649, 0.7071, 0.2922], ["Ca", 0.6571, 0.3589, 0.0572], ["O", 0.5226, 0.0786, 0.2721], ["O", 0.9895, 0.0202, 0.912], ["O", 0.7434, 0.2923, 0.4353], ["La", 0.3332, 0.5791, 0.6034], ["O", 0.7725, 0.0916, 0.8635], ["La", 0.0686, 0.5292, 0.3946], ["La", 0.7604, 0.4483, 0.5504], ["O", 0.4587, 0.0846, 0.7331], ["O", 0.7776, 0.7656, 0.379], ["O", 0.8344, 0.0985, 0.3468], ["O", 0.7568, 0.8436, 0.6604], ["O", 0.5504, 0.3136, 0.2065], ["O", 0.1621, 0.6705, 0.3026], ["La", 0.3795, 0.2215, 0.6497], ["La", 0.0771, 0.8822, 0.9988], ["O", 0.2384, 0.265, 0.765], ["O", 0.0037, 0.8701, 0.4277], ["O", 0.5289, 0.8022, 0.3446], ["O", 0.1096, 0.2095, 0.5497], ["O", 0.6715, 0.6501, 0.9105], ["O", 0.4915, 0.8718, 0.8417], ["La", 0.9646, 0.3435, 0.1866], ["O", 0.0142, 0.9391, 0.1702], ["Ca", 0.1392, 0.8537, 0.2884], ["O", 0.2994, 0.0322, 0.5678], ["O", 0.2327, 0.8433, 0.8441], ["La", 0.4328, 0.1738, 0.1007], ["La", 0.8869, 0.7594, 0.5401], ["O", 0.9024, 0.5797, 0.4654], ["La", 0.6202, 0.7557, 0.7604], ["O", 0.4549, 0.7682, 0.1181], ["O", 0.4315, 0.59, 0.439], ["O", 0.0316, 0.1968, 0.0924], ["La", 0.5976, 0.7011, 0.4771], ["O", 0.4901, 0.4655, 0.9575], ["La", 0.315, 0.4315, 0.8684], ["O", 0.6825, 0.3379, 0.7014], ["La", 0.8696, 0.9262, 0.2971], ["O", 0.5626, 0.2243, 0.9668], ["O", 0.3176, 0.8973, 0.3027], ["O", 0.0103, 0.6912, 0.9561], ["O", 0.7933, 0.2533, 0.1285], ["La", 0.6045, 0.4678, 0.7962], ["La", 0.3585, 0.0599, 0.3794], ["La", 0.9015, 0.2085, 0.4901], ["La", 0.3676, 0.8899, 0.6912], ["O", 0.7722, 0.4285, 0.9135], ["Ca", 0.1466, 0.0947, 0.1838], ["O", 0.9359, 0.537, 0.1696], ["O", 0.6754, 0.5942, 0.6522], ["O", 0.9091, 0.3517, 0.6324], ["O", 0.1965, 0.7912, 0.1055], ["La", 0.141, 0.1762, 0.919], ["O", 0.1948, 0.5282, 0.7505], ["La", 0.5412, 0.6111, 0.0656]]}, "run_times": ["r²SCAN and HSE06 on the channel's crystal in our DFT code (8 atoms): 26 s on 16 vCPUs (Intel Xeon).", "melt, quench and vibrations of the glass with PET-MAD, 6 runs (93 atoms): 1,670 to 1,795 s each on 4 vCPUs (AMD EPYC).", "r²SCAN relaxation of the glass in our DFT code, 6 runs (93 atoms): 299 to 1,258 s each on 16 vCPUs (AMD EPYC, Intel Xeon).", "levels of the glass in our DFT code, once with HSE06 and twice with dielectric-dependent PBE0, 6 runs (93 atoms): 325 to 815 s each on 16 vCPUs (AMD EPYC, Intel Xeon).", "melt and quench of the insulator on the channel with PET-MAD, 10 runs (202 atoms): 505 to 1,480 s each on 16 vCPUs (AMD EPYC, Intel Xeon).", "r²SCAN relaxation of the stack in our DFT code, 10 runs (202 atoms): 169 to 538 s each on 16 vCPUs (AMD EPYC, Intel Xeon)."]}